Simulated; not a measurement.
{"formula": "LiCl", "space_group": "Fm-3m", "property": "relaxed structure and formation energy", "method": {"name": "r²SCAN", "program": "dft", "known_error": "On oxides and halides in our tests, it missed measured formation enthalpies by 0.07 eV per atom and volumes by 1% on average. Its competing phases and elements may have used any of our builds. Put on one zero, their energies agreed within 0.13 meV per atom in nine of ten, but about one magnetic run in fifty ended in another state."}, "notes": ["A learned potential took the relaxation's first steps, and DFT finished it. No distortion of lower symmetry was looked for, except any that an order of spins or orbitals brings, so the crystal may be unstable against one.", "The hull is built from a list of measured and predicted phases of these elements, in the same method. Most of those were relaxed by a learned potential and then loosely by DFT, which in a few left the potential's cell as it was.", "The formation energy is relative to bcc Li and Cl₂ molecules.", "The gap of a halide in r²SCAN is typically 25 to 35% too narrow, by our tests."], "values": {"formation_energy_eV_per_atom": -2.071, "energy_above_hull_meV_per_atom": 0, "cohesive_energy_eV_per_atom": 3.51, "band_gap_eV": 7.29, "gap_is_direct": true, "least_direct_gap_eV": 7.29, "density_g_per_cm3": 2.11, "volume_Å3_per_atom": 16.7, "magnetic_order": "none", "dimensions_of_bonding": 3, "is_polar": false, "nearest_neighbours_Å": {"Li–Cl": 2.56}, "neighbours": {"Li": "6 Cl at 2.56 Å [LiCl₆ octahedron]", "Cl": "6 Li at 2.56 Å"}, "shortest_distances_of_other_pairs_Å": {"Li–Li": 3.62}, "lowest_mixture_of_other_formulas": [{"formula": "Cl2", "space_group": "Cmce", "share_of_atoms": 0.5, "formation_energy_eV_per_atom": -0.108, "structure_is_from": "the Materials Project"}, {"formula": "Li", "share_of_atoms": 0.5}], "energy_above_that_mixture_meV_per_atom": -2017}, "measured": ["Measured at an unlisted temperature: a = 5.143 Å (Physikalische Zeitschrift 24, 209, 1923; COD 1010326). Cells that old were often given in kX units, and so may be 0.2% too short. The relaxed volume is 1.7% smaller.", "The measured enthalpy of formation is −2.116 eV per atom, at 298 K, taken here to be of the form with space group Fm-3m (quoted by Ocádiz Flores et al., Thermo, 2022).", "The measured cohesive energy is 3.59 eV per atom, with the zero-point energy taken out (quoted by Jana and Śmiga, arXiv:2611.38481, 2026).", "The measured band gap is 9.4 eV, at an unstated temperature, taken here to be of the form with space group Fm-3m (quoted by Jana and Śmiga, arXiv:2611.38481, 2026).", "The measured optical gap is 8.6 eV, at an unstated temperature, from the lowest absorption peak, taken here to be of the form with space group Fm-3m (quoted by Onishi and Fu, arXiv:2406.06783, 2024).", "The measured bulk modulus is 35.4 GPa, at 4.2 K (quoted by Doll and Stoll, arXiv:cond-mat/9707218, 1997).", "The measured isotropic Poisson's ratio is 0.245, at 298 K (quoted by Sanditov et al., Physics of the Solid State, 2021).", "The measured longitudinal speed of sound is 5.26 km/s, at 298 K (quoted by Belomestnykh, 2004).", "The measured transverse speed of sound is 3.06 km/s, at 298 K (quoted by Belomestnykh, 2004).", "The measured Debye temperature is 429 K, from elastic constants at 4.2 K (Lewis et al., Physical Review, 1967).", "The measured melting point is 883 K (quoted by Sangster and Pelton, Journal of Physical and Chemical Reference Data, 1987).", "The measured heat capacity is 24.05 J/(K·mol of atoms), at 300 K (quoted by Nath et al., arXiv:1603.06924, 2016).", "The measured standard entropy is 29.65 J/(K·mol of atoms), at 298 K (quoted by the CRC Handbook of Chemistry and Physics, 2000).", "The measured linear thermal expansion is 43.8 × 10⁻⁶/K, at room temperature (quoted by Li, Journal of Physical and Chemical Reference Data, 1976).", "The measured highest infrared-active phonon that isn't an LO mode is 201 cm⁻¹, by far-infrared transmission, on a film (Fuller, thesis, 1965).", "The measured static permittivity is 11.86, at room temperature (quoted by Li, Journal of Physical and Chemical Reference Data, 1976).", "The measured electronic permittivity is 2.78 (quoted by Onishi and Fu, arXiv:2406.06783, 2024).", "The measured refractive index is 1.662, for light of 589 nm, by the immersion method (quoted by Li, Journal of Physical and Chemical Reference Data, 1976).", "The measured isotropic chemical shift of its Li atoms is −1.1 ppm, relative to aqueous LiCl, at room temperature, by magic-angle-spinning NMR, on an impurity in Li₄.₃AlS₃.₃Cl₀.₇ (Gamon et al., Chemistry of Materials, 2021).", "The measured heat of fusion is 9.92 kJ per mole of atoms (quoted by Shang et al., arXiv:2505.10692, 2025).", "The measured elastic constants are C₁₁ = 49.3 GPa, C₁₂ = 23.1 GPa and C₄₄ = 24.9 GPa, at room temperature, on a single crystal (quoted by Yousefpour and Bhattacharya, arXiv:2612.09144, 2026).", "A measured enthalpy of formation is usually for about 298 K, and from the elements in their standard states. It includes zero-point motion and the heat that the compound and its elements take up from 0 K, which a calculated formation energy leaves out.", "A measured cohesive energy includes spin–orbit coupling, which usually lowers it, and which matters only with heavier elements. Zero-point motion, which a calculated one leaves out, lowers it too, unless that has been taken out.", "A measured gap includes the effects of vibrations and of spin–orbit coupling, which usually narrow it, and an optical one is lower again by the exciton's binding. Where the gap is indirect, a value that isn't said to be direct or indirect may be the lowest direct gap.", "Measured: band gap 9.5 eV (approximate, exciton absorption not clearly separated, optical absorption).", "Measured: band gap 9.4 eV (NaCl structure).", "Measured: band gap 9.4 eV.", "Measured: band gap 9.4 eV (rock salt, mostly low-temperature values).", "Measured: cohesive energy 3.58 eV per atom (NaCl type).", "Measured: cohesive energy 3.65 eV per atom (from formation heats).", "Measured: density 2.068 g/cm³ (single crystal, 295 K).", "Measured: density 2.1 g/cm³ (given as relative density).", "Measured: formation enthalpy -2.11 eV/atom (cubic).", "Measured: formation enthalpy -408.6 kJ/mol (298 K).", "Measured: formation enthalpy -408.7 kJ/mol (298.15 K).", "Measured: volume 17.00 Å³/atom (diffraction)."], "structure": {"cell": {"a": 5.113}, "sites": [["Li", "4a", 0, 0, 0], ["Cl", "4b", 0.5, 0.5, 0.5]], "relaxed_in": "r²SCAN", "before_relaxation": {"source": "a measured one from the Crystallography Open Database", "space_group": "Fm-3m", "cell": {"a": 5.143}, "sites": [["Li", "4a", 0, 0, 0], ["Cl", "4b", 0.5, 0.5, 0.5]]}}, "notes_on_the_results": {"notes": ["Through its 6 Cl, Li shares edges with 12 Li, and corners with 6 Li (Li–Cl–Li 180°).", "Another structure of this formula, one from the Materials Project in space group P6_3mc, lies 2 meV per atom above the crystal, which counts as a tie, and its volume is about 22% larger.", "The relaxed crystal is itself among the listed phases, one from the Materials Project, and the Materials Project or the COD lists a sample in its space group.", "No moments survive from a start with parallel spins.", "The band gap is direct, at Γ."]}, "run_times": {"relaxation_and_ground_state": ["r²SCAN single point, 2 runs (2 atoms): 3 s (10×10×10 k-mesh) and 5 s (7×7×7 k-mesh, spin-polarised) on 4 vCPUs (Intel Xeon).", "r²SCAN relaxation (2 atoms, 7×7×7 k-mesh, 4 steps): 4 s on 4 vCPUs (Intel Xeon).", "r²SCAN single point with band energies, 2 runs (2 atoms, 7×7×7 k-mesh): 4 s (bands at 72 k-points) and 5 s (bands at 9 k-points) on 4 vCPUs (Intel Xeon).", "Together these used 84 vCPU-seconds."]}}